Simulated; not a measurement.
{"formula": "La2Ga", "space_group": "Immm", "property": "Bader charges", "method": {"name": "r²SCAN, with Bader's analysis of the density", "program": "our DFT code", "known_error": "In our tests on over 100 crystals, our DFT code's and VASP's mean charges of an element differed by 0.01 e in the median, and by about 0.3 e at most, in perchlorates, where our DFT code's match a calculation with all the electrons."}, "notes": ["A Bader charge is not an oxidation state: in a salt it's usually smaller, and in an alloy it also counts how the atoms share the space.", "Our own script averages the atoms' charges, and gives any maximum of the density on a bond between two like atoms of a non-metal or metalloid to those atoms.", "Electrons between the atoms, as in an electride, count as an atom's unless the density has a maximum there.", "The remaining notes are on the crystal's structure and ground state.", "r²SCAN can give a metal moments that are too large, or that the real one lacks, and can choose the wrong order."], "caution": "The crystal's structure or ground state is in some doubt; see the notes after the results.", "structure": {"cell": {"a": 3.782, "b": 4.257, "c": 11.094}, "sites": [["La", "4i", 0, 0, 0.3574], ["Ga", "2a", 0, 0, 0]], "relaxed_in": "r²SCAN", "starting_structure": "a calculated one from the Alexandria database"}, "values": {"mean_charges_e": {"La": 0.72, "Ga": -1.43}, "mean_basin_volumes_Å3": {"La": 29.1, "Ga": 31.1}}, "ground_state": {"method": "r²SCAN", "program": "our DFT code", "energy_above_hull_meV_per_atom": 66, "magnetic_order": "ferromagnetic", "kind_of_order_is_decided_in_this_method": false}, "notes_on_the_results": {"notes": ["The remaining notes are on the crystal's structure and ground state.", "Another structure of this formula, one built by analogy with a form of Pr₂Ga, in space group Pnma, lies 61 meV per atom below the crystal.", "The magnetic order is undecided, since a rougher run with opposed spins, which are slight within the atomic spheres, ended near or below parallel spins and wasn't followed up."]}, "run_times": {"this_property": ["Our DFT code, r²SCAN single point with Bader charges (3 atoms, 2,560 k-points, spin-polarised): 54 s on 16 vCPUs (Intel Xeon)."]}}